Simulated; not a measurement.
{"formula": "AgMg2GaTe4", "space_group": "I-42m", "property": "point defect", "of": {"defect": "F on Te's site"}, "method": {"name": "HSE06 supercell at one k-point, with the atoms held where r²SCAN+rVV10 left them after a search in PBEsol, and corrected for its size", "program": "VASP 6.6.1, with our DFT code for the band gap and the permittivities, and pydefect 0.10.1 for the correction", "known_error": "Twenty donors' levels were 0.13 eV from measured ones on average, but the eight deeper than 0.1 eV were 0.3 off and the worst 1.2."}, "notes": ["Charges from +1 to −1 were calculated, in a supercell of 48 atoms whose images lie 11.9 Å apart. There, at one mean-value k-point, away from Γ, VASP relaxed eleven defect structures with PBEsol, and then, with r²SCAN+rVV10, the best at each charge that the defect held. A relaxation stops, often at its first step in the second functional, once it is predicted to gain under 4 meV more in the first or 8 meV in the second, and that gain is counted. One that runs out of steps may have up to 50 meV left. The size correction (after Kumagai and Oba) uses a static permittivity of 8.9.", "Only the nearest neighbours are listed, so longer bonds may be left out.", "The remaining notes are on the crystal's structure and ground state.", "r²SCAN+rVV10 puts Cu's and Ag's filled d levels too high, so such a compound's gap is typically 0.6 to 1.1 eV too narrow, and can close.", "With spin–orbit coupling a gap in r²SCAN+rVV10 is usually too narrow, so it needn't be nearer the real one than the gap without."], "structure": {"cell": {"a": 6.403, "c": 12.398}, "sites": [["Ag", "2a", 0, 0, 0], ["Mg", "4d", 0, 0.5, 0.25], ["Ga", "2b", 0, 0, 0.5], ["Te", "8i", 0.2383, 0.2383, 0.3792]], "relaxed_in": "r²SCAN+rVV10", "starting_structure": "a calculated one from the Alexandria database"}, "values": {"host_band_gap_eV": 2.18, "stable_charges": [1, -1], "further_charges_may_be_stable": true, "transition_levels": [{"charges": "+1/-1", "above_valence_band_eV": 1.3, "below_conduction_band_eV": 0.88}]}, "ground_state": {"method": "r²SCAN+rVV10", "program": "our DFT code", "energy_above_hull_meV_per_atom": 15, "magnetic_order": "none"}, "notes_on_the_results": {"notes": ["VASP then ran HSE06 on three of the defect's structures and on the perfect cell, with the atoms held. Those are the states that were stable in r²SCAN or might become so, and the hybrid hasn't tested any other charge. The valence-band top is the perfect cell's highest level, moved by r²SCAN's step from its k-point to the true top, and the gap of 2.2 eV is HSE06's by our DFT code. These values leave out spin–orbit coupling, which narrows the ground state's gap by 0.20 eV.", "As the Fermi level rises through the gap, the defect's charge goes from +1 to −1. (+1/−1) lies 1.30 eV above the valence-band top and 0.88 eV below the conduction-band bottom. It takes more than one electron at once, but there the charge 0 lies 0.04 eV higher, so near that a negative U isn't shown.", "Counting from the valence-band top, the study from r²SCAN+rVV10's energies, in the same gap, has (+1/−1) at 1.18 eV.", "At a charge of +1, it has 2 Mg at 1.91 Å, where Te had 1 Ga at 2.63 Å, 2 Mg at 2.78 Å and 1 Ag at 2.80 Å (of which 1 Ag is now 4.36 Å away and 1 Ga is now 4.04 Å away), and lies 1.2 Å off the site, and one Ag atom has moved 0.7 Å away from the defect's site. At a charge of −1, it has 2 Mg at 1.87 to 1.90 Å, where Te had 1 Ga at 2.63 Å, 2 Mg at 2.78 Å and 1 Ag at 2.80 Å (of which 1 Ag is now 4.19 Å away and 1 Ga is now 3.15 Å away), and lies 1.4 Å off the site, and one Mg atom has moved 0.8 Å towards the defect's site."]}, "run_times": {"this_property": ["Our DFT code, r²SCAN single point, 2 runs (8 atoms): 10 s (36 k-points) and 12 s (147 k-points) on 4 vCPUs (AMD EPYC).", "Our DFT code, r²SCAN single point with band energies, 3 runs (8 atoms): from 8 s (36 k-points, bands at 3 k-points) to 14 s (36 k-points, bands at 39 k-points) on 4 vCPUs (AMD EPYC), summing to 35 s.", "Our DFT code, HSE06 single point with band energies (8 atoms, 75 k-points, bands at 2 k-points): 93 s on 16 vCPUs (AMD EPYC).", "Our DFT code, r²SCAN DFPT Γ-point phonons, permittivity and Born charges with their ground state (8 atoms, 75 k-points, 7×7×7 k-mesh for the density and further k-points of its own for the field's response): 78 s on 16 vCPUs (AMD EPYC).", "pydefect, finite-size charge corrections, 12 runs: 2 to 3 s each on 4 vCPUs, summing to 28 s.", "Its runs, timed or not, include those on the perfect crystal, and the semilocal search for the defect's structures."]}}